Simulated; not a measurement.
{"formula": "NbPd2Au", "space_group": "Pm", "property": "relaxed structure and formation energy", "method": {"name": "r²SCAN", "program": "our DFT code", "known_error": "On alloys and other crystals with few anions or none in our tests, it missed measured formation enthalpies by 0.05 eV per atom and volumes by 1.5% on average. Its competing phases and elements may have used any of our builds. Put on one zero, their energies agreed within 0.13 meV per atom in nine of ten, but about one magnetic run in fifty ended in another state."}, "notes": ["A learned potential took the relaxation's first steps, and DFT finished it. No distortion of lower symmetry was looked for, except any that an order of spins or orbitals brings, so the crystal may be unstable against one.", "The values with spin–orbit coupling rest on a further run, with no atom moved. All the others leave it out. In our tests on six compounds, our DFT code and VASP differed by 0.01 eV per atom on average in the coupling's effect on the formation energy.", "The hull is built from a list of measured and predicted phases of these elements, in the same method. Most of those were relaxed by a learned potential and then loosely by DFT, which in a few left the potential's cell as it was.", "In our tests the cohesive energies of 22 transition metals missed by 0.4 eV per atom on average, and a compound carries its elements' errors in proportion.", "The states at the Fermi level are averaged over about 0.1 eV.", "A label such as Nb1 counts that element's sites, in the structure's order.", "The formation energy is relative to bcc Nb, fcc Pd (ferromagnetic in r²SCAN, unlike the real metal; the moments lower that metal by about 10 meV per Pd atom) and fcc Au.", "Our list of phases has no other structure of this formula, so none was compared."], "values": {"formation_energy_eV_per_atom": -0.341, "energy_above_hull_meV_per_atom": 25, "cohesive_energy_eV_per_atom": 4.86, "band_gap_eV": 0.0, "states_at_fermi_level_per_eV_per_atom": 0.57, "unenhanced_sommerfeld_coefficient_mJ_per_K2_per_mol_of_atoms": 1.33, "density_g_per_cm3": 13.09, "volume_Å3_per_atom": 15.94, "magnetic_order": "none", "formation_energy_with_spin_orbit_eV_per_atom": -0.356, "band_gap_with_spin_orbit_eV": 0.0, "states_at_fermi_level_with_spin_orbit_per_eV_per_atom": 0.56, "dimensions_of_bonding": 3, "is_polar": true, "nearest_neighbours_Å": {"Nb–Pd": 2.7, "Pd–Au": 2.73, "Nb–Au": 2.74}, "neighbours": {"Nb1 and Nb2": "8 Pd at 2.70 to 2.89 Å and 4 Au at 2.74 to 2.88 Å [anticuboctahedron]", "Pd1": "4 Nb (1 at 2.70, 2 at 2.78 and 1 at 2.82 Å), 6 Pd at 2.78 to 2.88 Å and 2 Au at 2.78 and 2.81 Å [anticuboctahedron]", "Pd2 and Pd4": "4 Au at 2.73 to 2.87 Å, 4 Pd at 2.75 to 2.88 Å and 4 Nb at 2.76 to 2.89 Å [anticuboctahedron]", "Pd3": "4 Nb (1 at 2.75, 1 at 2.84 and 2 at 2.85 Å), 6 Pd at 2.75 to 2.87 Å and 2 Au at 2.80 and 2.84 Å [anticuboctahedron]", "Au1": "6 Pd at 2.73 to 2.83 Å, 4 Nb (1 at 2.84 and 3 at 2.88 Å) and 2 Au at 2.90 Å [anticuboctahedron]", "Au2": "4 Nb (1 at 2.74, 1 at 2.79 and 2 at 2.82 Å), 6 Pd at 2.77 to 2.87 Å and 2 Au at 2.90 Å [anticuboctahedron]"}, "shortest_distances_of_other_pairs_Å": {"Nb–Nb": 3.89}, "lowest_mixture_of_other_formulas": [{"formula": "NbPd2Au2", "space_group": "C2/m", "share_of_atoms": 0.625, "formation_energy_eV_per_atom": -0.324, "structure_is_by_analogy": true}, {"formula": "NbPd2", "space_group": "Immm", "share_of_atoms": 0.375, "formation_energy_eV_per_atom": -0.436, "structure_is_from": "the Materials Project"}], "energy_above_that_mixture_meV_per_atom": 25}, "structure": {"cell": {"a": 4.902, "b": 4.706, "c": 5.527, "beta": 90.05}, "sites": [["Nb", "1a", 0, 0, 0], ["Nb", "1b", 0.3118, 0.5, 0.5141], ["Pd", "1a", 0.0085, 0, 0.511], ["Pd", "1a", 0.501, 0, 0.76], ["Pd", "1b", 0.8229, 0.5, 0.7569], ["Pd", "1b", 0.8266, 0.5, 0.259], ["Au", "1a", 0.5044, 0, 0.2668], ["Au", "1b", 0.3174, 0.5, 0.0091]], "relaxed_in": "r²SCAN", "before_relaxation": {"source": "a calculated one from the Alexandria database", "space_group": "Pm", "cell": {"a": 4.947, "b": 4.737, "c": 5.591, "beta": 90.03}, "sites": [["Nb", "1a", 0, 0, 0], ["Nb", "1b", 0.3126, 0.5, 0.516], ["Pd", "1a", 0.0082, 0, 0.5115], ["Pd", "1a", 0.5007, 0, 0.7608], ["Pd", "1b", 0.8239, 0.5, 0.7575], ["Pd", "1b", 0.828, 0.5, 0.26], ["Au", "1a", 0.5041, 0, 0.2676], ["Au", "1b", 0.3187, 0.5, 0.0105]]}}, "notes_on_the_results": {"notes": ["Weak moments appear on a coarse mesh of k-points, but not on the finest."]}, "run_times": {"relaxation_and_ground_state": ["The learned potential PET-MAD, first guess at the structure, which DFT may not use (8 atoms): 12 s on 4 vCPUs (AMD EPYC).", "Our DFT code, r²SCAN single point, 6 runs (8 atoms): from 27 s (256 k-points, light settings) to 73 s (256 k-points, spin-polarised, light settings) on 4 vCPUs, summing to 4.5 min.", "Our DFT code, r²SCAN single point, 6 runs (spin-polarised): from 25 s (16 atoms, 128 k-points, light settings) to 81 s (8 atoms, 672 k-points) on 16 vCPUs (Intel Xeon), summing to 4.8 min.", "Our DFT code, r²SCAN relaxation, 2 runs (8 atoms): 35 s (672 k-points, 3 steps) and 36 s (300 k-points, spin-polarised, 5 steps) on 16 vCPUs (Intel Xeon).", "Our DFT code, r²SCAN single point with band energies (8 atoms, 336 k-points, bands at 464 k-points): 27 s on 16 vCPUs (Intel Xeon).", "Our DFT code, r²SCAN single point with density of states (8 atoms, 160 k-points, 1,280-point k-mesh for the density of states): 14 s on 16 vCPUs (Intel Xeon).", "Our DFT code, r²SCAN+SOC single point with density of states (8 atoms, 160 k-points, 1,280-point k-mesh for the density of states): 63 s on 16 vCPUs (Intel Xeon).", "Together these used 2.4 vCPU-hours."]}}